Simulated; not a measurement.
{"formula": "CuGaSe2", "space_group": "I-42d", "property": "quasiparticle band gap", "method": {"name": "G₀W₀ from r²SCAN with the DFT code's correction for the incomplete basis, without phonons or spin–orbit coupling, but for the values that name the coupling", "program": "The DFT code, with the basis correction from", "known_error": "In our tests on 40 compounds of Cu, G₀W₀ from r²SCAN with the basis correction and the self-energy's diagonal alone missed 26 measured band gaps by 0.3 eV on average (by 14% in the median) and by 0.8 at worst, and was too wide in 6 and too narrow in 20. It lay from 0.19 eV below to 0.78 eV above the 14 measured optical gaps, which excitons can lower, and differed from them by 7% in the median. Spin–orbit coupling was included in those tests."}, "notes": ["For the gap with spin–orbit coupling, each band edge is moved as the coupling moves it in r²SCAN."], "structure": {"cell": {"a": 5.608, "c": 11.097}, "sites": [["Cu", "4a", 0, 0, 0], ["Ga", "4b", 0, 0, 0.5], ["Se", "8d", 0.2464, 0.25, 0.125]], "relaxed_in": "r²SCAN", "starting_structure": "a measured one from the Crystallography Open Database"}, "values": {"band_gap_eV": 1.34, "gap_type": "direct", "valence_top_at": "Γ", "conduction_bottom_at": "Γ", "least_direct_gap_eV": 1.34, "numerical_error_eV": 0.26, "quasiparticle_weight_at_valence_top": 0.69, "quasiparticle_weight_at_conduction_bottom": 0.76, "gap_between_the_same_states_in_r²SCAN_eV": 0.57, "gap_between_the_same_states_with_bare_exchange_eV": 9.0, "band_gap_with_spin_orbit_eV": 1.31, "least_direct_gap_with_spin_orbit_eV": 1.31}, "measured": ["The measured band gap is 1.73 eV, as the energy of the free exciton, at 5 K, by reflectance, on a single crystal, taken here to be of the form with space group I-42d (Luckert et al., Applied Physics Letters, 2010).", "A measured gap includes the effects of vibrations and of spin–orbit coupling, which usually narrow it, and an optical one is lower again by the exciton's binding. Where the gap is indirect, a value that isn't said to be direct or indirect may be the lowest direct gap.", "Measured: band gap 1.67 eV (chalcopyrite).", "Measured: band gap 1.63 eV.", "Measured: band gap 1.68 eV (bulk).", "Measured: band gap 1.73 eV (chalcopyrite, low temperature).", "Measured: band gap 1.65 eV (chalcopyrite, direct).", "Measured: band gap 1.7 eV (experimental value quoted from Samanta)."], "ground_state": {"method": "r²SCAN", "program": "dft", "energy_above_hull_meV_per_atom": 0, "band_gap_eV": 0.57, "magnetic_order": "none"}, "notes_on_the_results": {"notes": ["On 75 k-points, with the screening and the empty bands cut off at 100 eV, G₀W₀'s gap is an unconverged 0.93 eV between the final edge states. Extrapolating the mesh, from 32 and 75 points, changes that by +0.07 eV. The DFT code's own correction for the incomplete basis, taken from two further runs on that finer mesh, one without it and one with it and with the program's own choice of bands and screening cutoff, changes it by +0.35 eV. The numerical error is about ±0.26 eV, mostly from the basis. The basis's share of that error isn't measured for this crystal, but is taken as 40% of the correction, and at least 0.25 eV.", "The compact d levels of Cu converge very slowly with the basis in GW, so where they form a band edge, the gap rests on the DFT code's correction for that basis, and may be off by a few tenths of an eV.", "As is usual, this G₀W₀ takes only the self-energy's diagonal, and linearises the quasiparticle equation. The weights Z are from the runs without the basis correction.", "The DFT code gives the quasiparticle levels and their correction for the basis, and our own scripts extrapolate them in k-points and interpolate them onto a denser mesh of k-points."]}, "run_times": {"this_property": ["G₀W₀@r²SCAN quasiparticle energies with their ground state (8 atoms, 32 k-points, 460 bands, 100 eV screening cutoff): 2.9 min on 4 vCPUs (Intel Xeon).", "G₀W₀@r²SCAN quasiparticle energies with their ground state (8 atoms, 75 k-points, 460 bands, 100 eV screening cutoff): 6.4 min on 16 vCPUs (Intel Xeon).", "r²SCAN single point with band energies, 2 runs (8 atoms, 147 k-points): 8 s (bands at 1 k-point) and 10 s (bands at 11 k-points) on 4 vCPUs (Intel Xeon).", "G₀W₀@r²SCAN quasiparticle energies without the basis correction, with their ground state (8 atoms, 75 k-points, 460 bands, 100 eV screening cutoff): 54 s on 4 vCPUs (Intel Xeon).", "G₀W₀@r²SCAN quasiparticle energies with the basis correction, with their ground state (8 atoms, 75 k-points, 308 bands, 100 eV screening cutoff): 51 s on 4 vCPUs (Intel Xeon).", "r²SCAN+SOC single point with band energies (8 atoms, 5×5×5 k-mesh, with a search for the band edges): 2.2 min on 16 vCPUs (Intel Xeon).", "Together these used 2.6 vCPU-hours."]}}